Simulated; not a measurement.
{"series": "Si on B's site in different crystals, at a charge of +1, as a scatterer of heat", "what_changes": "the host, in order of its own conductivity", "about": "These values are gathered from the members' own records, and the series may have further members that aren't given here. A pair of members is compared in the methods that have both. The methods disagree on it if two put it in opposite orders, each by more than any stated margin, and it's otherwise too close to tell if one is within that margin. Signs are counted likewise. A percentage is null where the mean size is within the margin. Agreement between methods doesn't show that they're right.", "quantities": [{"quantity": "the thermal resistivity that 1e20 defects per cm³ add at 300 K, in m K/kW", "methods_and_checks": ["Each value is from VASP's force constants in that method, our T-matrix for one defect, and phono3py's Boltzmann equation, with our own sum over the three lowest branches. HSE06 and PBEsol take part of their force constants from r²SCAN, so the three aren't independent. Scattering by free carriers is left out, and for dopants that give them the measured added resistivity is typically four times r²SCAN's. For other impurities r²SCAN's is typically off by a factor of 1.6, either way. Both missed our pass mark of 1.5. Defects nearly always lower the conductivity, so the tally of signs says little here."], "members": [{"member": "BP", "r²SCAN": 1.44, "HSE06": 1.49, "PBEsol": 1.63}, {"member": "cubic BN", "r²SCAN": 0.818, "HSE06": 0.768, "PBEsol": 0.815}, {"member": "BAs", "r²SCAN": 2.73, "HSE06": 2.71, "PBEsol": 2.87}], "agreement": {"all methods": {"on_each_member's_sign": {"agree": 3, "disagree": 0}, "on_each_pair's_order": {"agree": 3, "disagree": 0}}, "HSE06 against r²SCAN": {"on_each_member's_sign": {"agree": 3, "disagree": 0}, "on_each_pair's_order": {"agree": 3, "disagree": 0}, "mean_difference": -0.00667, "mean_absolute_difference_as_percent_of_the_mean_size": 2.4, "mean_absolute_difference_in_changes_between_members_as_percent_of_their_mean_size": 5.2}, "PBEsol against r²SCAN": {"on_each_member's_sign": {"agree": 3, "disagree": 0}, "on_each_pair's_order": {"agree": 3, "disagree": 0}, "mean_difference": 0.109, "mean_absolute_difference_as_percent_of_the_mean_size": 6.7, "mean_absolute_difference_in_changes_between_members_as_percent_of_their_mean_size": 10.1}}}, {"quantity": "the fall in the conductivity, as a mean over directions, at 300 K with 1e20 defects per cm³, in per cent", "methods_and_checks": ["Each value is from VASP's force constants in that method, our T-matrix for one defect, and phono3py's Boltzmann equation, with our own sum over the three lowest branches. HSE06 and PBEsol take part of their force constants from r²SCAN, so the three aren't independent. Scattering by free carriers is left out, and for dopants that give them the measured added resistivity is typically four times r²SCAN's. For other impurities r²SCAN's is typically off by a factor of 1.6, either way. Both missed our pass mark of 1.5. Defects nearly always lower the conductivity, so the tally of signs says little here."], "members": [{"member": "BP", "r²SCAN": 39.3, "HSE06": 43.4, "PBEsol": 43.7}, {"member": "cubic BN", "r²SCAN": 39.2, "HSE06": 40.3, "PBEsol": 40.8}, {"member": "BAs", "r²SCAN": 79.8, "HSE06": 81.4, "PBEsol": 78.2}], "agreement": {"margin": 1.0, "all methods": {"on_each_member's_sign": {"agree": 3, "disagree": 0}, "on_each_pair's_order": {"agree": 2, "disagree": 0, "too_close_to_tell": 1}}, "HSE06 against r²SCAN": {"on_each_member's_sign": {"agree": 3, "disagree": 0}, "on_each_pair's_order": {"agree": 2, "disagree": 0, "too_close_to_tell": 1}, "mean_difference": 2.27, "mean_absolute_difference_as_percent_of_the_mean_size": 4.3, "mean_absolute_difference_in_changes_between_members_as_percent_of_their_mean_size": 7.4}, "PBEsol against r²SCAN": {"on_each_member's_sign": {"agree": 3, "disagree": 0}, "on_each_pair's_order": {"agree": 2, "disagree": 0, "too_close_to_tell": 1}, "mean_difference": 1.47, "mean_absolute_difference_as_percent_of_the_mean_size": 4.8, "mean_absolute_difference_in_changes_between_members_as_percent_of_their_mean_size": 14.8}}}, {"quantity": "the guest's mean stiffness against being moved alone, as a change in per cent from that of the atom that it replaces", "methods_and_checks": ["Each value is from VASP's force constants in that method, our T-matrix for one defect, and phono3py's Boltzmann equation, with our own sum over the three lowest branches. HSE06 and PBEsol take part of their force constants from r²SCAN, so the three aren't independent. Scattering by free carriers is left out, and for dopants that give them the measured added resistivity is typically four times r²SCAN's. For other impurities r²SCAN's is typically off by a factor of 1.6, either way. Both missed our pass mark of 1.5."], "members": [{"member": "BP", "r²SCAN": 18.0, "HSE06": 15.0, "PBEsol": 13.0}, {"member": "cubic BN", "r²SCAN": 47.0, "HSE06": 42.0, "PBEsol": 42.0}, {"member": "BAs", "r²SCAN": 19.0, "HSE06": 16.0, "PBEsol": 14.0}], "agreement": {"margin": 2.0, "all methods": {"on_each_member's_sign": {"agree": 3, "disagree": 0}, "on_each_pair's_order": {"agree": 2, "disagree": 0, "too_close_to_tell": 1}}, "HSE06 against r²SCAN": {"on_each_member's_sign": {"agree": 3, "disagree": 0}, "on_each_pair's_order": {"agree": 2, "disagree": 0, "too_close_to_tell": 1}, "mean_difference": -3.67, "mean_absolute_difference_as_percent_of_the_mean_size": 13.1, "mean_absolute_difference_in_changes_between_members_as_percent_of_their_mean_size": 6.9}, "PBEsol against r²SCAN": {"on_each_member's_sign": {"agree": 3, "disagree": 0}, "on_each_pair's_order": {"agree": 2, "disagree": 0, "too_close_to_tell": 1}, "mean_difference": -5.0, "mean_absolute_difference_as_percent_of_the_mean_size": 17.9, "mean_absolute_difference_in_changes_between_members_as_percent_of_their_mean_size": 0.0}}}]}